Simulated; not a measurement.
{"formula": "Sc2Ni3Zn4", "space_group": "Fmmm", "property": "orbital make-up of the electronic states", "method": {"name": "r²SCAN, with Löwdin's projections of the states", "program": "our DFT code", "known_error": "In our tests on 61 crystals, our DFT code and VASP agreed within 0.05 eV on a centre and 1 point on a share nine times in ten, but another choice of orbitals often changes a share by 10 to 60% of itself, and typically moves a centre by 0.1 eV, or by 0.3 for an early metal's d and 0.7 for a metal's p."}, "notes": ["Our DFT code projects the states on free atoms' orbitals, made orthogonal by Löwdin's method, and our own script averages over energy, so counts and shares are approximate.", "A shell's centre is the mean energy of the middle 80% of its filled states, over all its element's atoms, and its marks are the means around their 10% and 90% points. Its count includes its share of the bonds, so a formally empty shell has one too.", "In our tests against measurement (in arXiv:1505.05245 and arXiv:2007.11150), r²SCAN put the d states of Zn and Cd 1.6 to 3.2 eV too high.", "Energies are from the Fermi level, and states are counted down to −12 eV, or −17 for Sc 3d and Zn 3d. A shell may have gaps between its marks, so its centre is a mean and needn't be a level. Weight in a distant band can pull a mark far out, and the centre too.", "Densities of states are of both spins, and are converged to about 5%, except beside narrow peaks and in dips. Those at the Fermi level are averaged over about 0.1 eV, so beside a steep edge they take in its tail.", "The rest of the states lies in shells that aren't named, such as most elements' outer s, or in no orbital, as between the atoms. Most metals' empty p shells aren't projected on, so their neighbours' counts and shares take in part of that weight.", "The d shell of Sc is wide enough to take in part of the neighbours' states, so its weight in the filled states and at the Fermi level can be too high."], "structure": {"cell": {"a": 4.857, "b": 8.494, "c": 12.458}, "sites": [["Sc", "8i", 0, 0, 0.3831], ["Ni", "4a", 0, 0, 0], ["Ni", "8e", 0.25, 0.25, 0], ["Zn", "16m", 0, 0.1619, 0.1662]], "relaxed_in": "r²SCAN", "starting_structure": "a guess, made by putting other elements into another crystal's structure, and relaxing or resizing it with learned potentials"}, "values": {"filled_shells": {"Sc 3d": {"electrons_per_atom": 2.1, "centre_eV": -2.17, "lower_mark_eV": -5.6, "upper_mark_eV": -0.3}, "Ni 3d": {"electrons_per_atom": 8.9, "centre_eV": -2.04, "lower_mark_eV": -3.4, "upper_mark_eV": -0.9}, "Zn 3d": {"electrons_per_atom": 10.0, "centre_eV": -7.59, "lower_mark_eV": -8.0, "upper_mark_eV": -7.2}}, "states_at_the_fermi_level_per_eV_per_atom": 0.43, "mean_states_per_eV_per_atom_in_ranges_from_the_fermi_level": {"−1.5 to 0 eV": 0.87, "−0.3 to 0 eV": 0.62, "0 to 0.3 eV": 0.5, "0 to 1.5 eV": 0.77}, "shares_at_the_fermi_level_percent": {"Sc 3d": 32, "Ni 3d": 30, "Zn 3d": 1, "the rest": 37}, "states_at_the_fermi_level_per_eV_per_atom_of_its_element": {"Sc 3d": 0.62, "Ni 3d": 0.39, "Zn 3d": 0.011}}, "ground_state": {"method": "r²SCAN", "program": "our DFT code", "energy_above_hull_meV_per_atom": 15, "magnetic_order": "none"}, "notes_on_the_results": {"notes": ["Within 1.5 eV of the Fermi level the density of states, per eV and atom and averaged over about 0.1 eV, is highest (1.90) at −1.05 eV. It stays above half of that from −1.28 to −0.88 eV. Within 1.5 eV of the Fermi level it is lowest (0.39) at +0.70 eV."]}, "run_times": {"this_property": ["Our DFT code, r²SCAN single point with density of states (9 atoms, 9×9×9 k-mesh, 17×17×17 k-mesh for the density of states): 40 s on 16 vCPUs (AMD EPYC)."]}}